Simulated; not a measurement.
{"formula": "RbTl2Rh3F12", "space_group": "R-3m", "property": "spin–orbit splittings at the band edges", "method": {"name": "r²SCAN with spin–orbit coupling", "program": "dft", "known_error": "In our tests on 11 semiconductors with no atom heavier than tellurium, r²SCAN's split-off energies were typically 5% under the measured ones (in Carrier and Wei, arXiv:cond-mat/0403409), while its gaps are usually too narrow, and its spin splittings have had only one test against measurement (Sakano et al., arXiv:1205.3005)."}, "notes": ["The bands, and so the gap, were made self-consistent with spin–orbit coupling, with no atom moved.", "The crystal has an inversion, which with time reversal keeps every level twofold, so no band's spins are split.", "The remaining notes are on the crystal's structure and ground state.", "In our tests on compounds of Rh, Ir, Pd, Pt or Au with oxygen or a halogen, the gap in r²SCAN was typically 30 to 50% narrower than HSE06's, which may itself be too wide."], "values": {"r²SCAN_gap_without_the_coupling_eV": 1.44, "r²SCAN_gap_with_the_coupling_eV": 1.36, "valence_top_at": "Γ", "conduction_bottom_at": "Γ", "valence_spin_splitting_meV": 0, "valence_spin_splitting_coefficient_α_eV_Å": 0, "conduction_spin_splitting_meV": 0, "conduction_spin_splitting_coefficient_α_eV_Å": 0}, "structure": {"cell": {"a": 7.377, "c": 18.609}, "sites": [["Rb", "3a", 0, 0, 0], ["Tl", "6c", 0, 0, 0.3687], ["Rh", "9d", 0.5, 0, 0.5], ["F", "18h", 0.1323, 0.8677, 0.1434], ["F", "18h", 0.1356, 0.8644, 0.7299]], "relaxed_in": "r²SCAN", "starting_structure": "a calculated one from the Alexandria database"}, "ground_state": {"method": "r²SCAN", "program": "dft", "energy_above_hull_meV_per_atom": 6, "magnetic_order": "none"}, "notes_on_the_results": {"notes": ["Without the coupling, the valence edge at Γ has three levels within 179 meV. With it, the second pair of levels there lies 203 meV lower than the first, and the third 267 meV lower. The closest fit to one threefold level has a split-off energy of 161 meV, with the reverse of the coupling's sign in p orbitals. That doesn't count as a value, since unrelated levels can fit an energy so far under their spread by chance.", "Without the coupling, the conduction edge isn't a threefold level that lies clear of the other bands, so it gets no split-off energy."]}, "run_times": {"this_property": ["r²SCAN+SOC single point with band energies (18 atoms, 3×3×3 k-mesh, with a search for the band edges over many further k-points): 7 s on 16 vCPUs (Intel Xeon)."]}}